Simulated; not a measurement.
{"formula": "V5W2Fe", "space_group": "I4/mmm", "property": "orbital make-up of the electronic states", "method": {"name": "r²SCAN, with Löwdin's projections of the states", "program": "our DFT code", "known_error": "In our tests on 61 crystals, our DFT code and VASP agreed within 0.05 eV on a centre and 1 point on a share nine times in ten, but another choice of orbitals often changes a share by 10 to 60% of itself, and typically moves a centre by 0.1 eV, or by 0.3 for an early metal's d and 0.7 for a metal's p."}, "notes": ["Our DFT code projects the states on free atoms' orbitals, made orthogonal by Löwdin's method, and our own script averages over energy, so counts and shares are approximate.", "A shell's centre is the mean energy of the middle 80% of its filled states, over all its element's atoms, and its marks are the means around their 10% and 90% points. Its count includes its share of the bonds, so a formally empty shell has one too.", "Energies are from the Fermi level, and states are counted down to −12 eV, or −17 for V 3d and W 5d. A shell may have gaps between its marks, so its centre is a mean and needn't be a level. Weight in a distant band can pull a mark far out, and the centre too.", "Densities of states are of both spins, and are converged to about 5%, except beside narrow peaks and in dips. Those at the Fermi level are averaged over about 0.1 eV, so beside a steep edge they take in its tail.", "The rest of the states lies in shells that aren't named, such as most elements' outer s, or in no orbital, as between the atoms. Most metals' empty p shells aren't projected on, so their neighbours' counts and shares take in part of that weight.", "These states are calculated without spin–orbit coupling, which would split W 5d.", "The remaining notes are on the crystal's structure and ground state.", "r²SCAN puts the magnetic metals Cr, Fe and Co too low in energy beside many of their compounds, so one that has been made can seem unstable, most of all where that element is among its competing phases.", "r²SCAN can give a metal moments that are too large, or that the real one lacks, and can choose the wrong order."], "values": {"filled_shells": {"V 3d": {"electrons_per_atom": 4.0, "centre_eV": -1.61, "lower_mark_eV": -3.6, "upper_mark_eV": -0.4}, "W 5d": {"electrons_per_atom": 5.1, "centre_eV": -2.37, "lower_mark_eV": -4.1, "upper_mark_eV": -0.7}, "Fe 3d": {"electrons_per_atom": 6.7, "centre_eV": -2.41, "lower_mark_eV": -3.6, "upper_mark_eV": -0.9}}, "states_at_the_fermi_level_per_eV_per_atom": 0.71, "mean_states_per_eV_per_atom_in_ranges_from_the_fermi_level": {"−1.5 to 0 eV": 1.43, "−0.3 to 0 eV": 0.89, "0 to 0.3 eV": 0.57, "0 to 1.5 eV": 0.77}, "shares_at_the_fermi_level_percent": {"V 3d": 62, "W 5d": 15, "Fe 3d": 7, "the rest": 16}, "states_at_the_fermi_level_per_eV_per_atom_of_its_element": {"V 3d": 0.7, "W 5d": 0.42, "Fe 3d": 0.37}}, "structure": {"cell": {"a": 4.271, "c": 12.04}, "sites": [["V", "2a", 0, 0, 0], ["V", "8g", 0, 0.5, 0.1224], ["W", "4e", 0, 0, 0.2478], ["Fe", "2b", 0, 0, 0.5]], "relaxed_in": "r²SCAN", "starting_structure": "a calculated one from the Alexandria database"}, "ground_state": {"method": "r²SCAN", "program": "our DFT code", "energy_above_hull_meV_per_atom": 37, "magnetic_order": "antiferromagnetic"}, "notes_on_the_results": {"notes": ["Within 1.5 eV of the Fermi level the density of states, per eV and atom and averaged over about 0.1 eV, is highest (1.84) at −0.75 eV. It stays above half of that from −1.93 to −0.18 eV, which reaches beyond those 1.5 eV. Within 1.5 eV of the Fermi level it is lowest (0.48) at +0.50 eV."]}, "run_times": {"this_property": ["Our DFT code, r²SCAN single point with density of states (16 atoms, 192 k-points, 1,350-point k-mesh for the density of states, spin-polarised): 39 s on 16 vCPUs (AMD EPYC)."]}}